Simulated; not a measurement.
{"formula": "LaPd2Pt3", "space_group": "P6/mmm", "property": "orbital make-up of the electronic states", "method": {"name": "r²SCAN, with Löwdin's projections of the states", "program": "our DFT code", "known_error": "In our tests on 61 crystals, our DFT code and VASP agreed within 0.05 eV on a centre and 1 point on a share nine times in ten, but another choice of orbitals often changes a share by 10 to 60% of itself, and typically moves a centre by 0.1 eV, or by 0.3 for an early metal's d and 0.7 for a metal's p."}, "notes": ["Our DFT code projects the states on free atoms' orbitals, made orthogonal by Löwdin's method, and our own script averages over energy, so counts and shares are approximate.", "A shell's centre is the mean energy of the middle 80% of its filled states, over all its element's atoms, and its marks are the means around their 10% and 90% points. Its count includes its share of the bonds, so a formally empty shell has one too.", "Energies are from the Fermi level, and states are counted down to −12 eV, or −17 for La 5d. A shell may have gaps between its marks, so its centre is a mean and needn't be a level. Weight in a distant band can pull a mark far out, and the centre too.", "Densities of states are of both spins, and are converged to about 5%, except beside narrow peaks and in dips. Those at the Fermi level are averaged over about 0.1 eV, so beside a steep edge they take in its tail.", "The rest of the states lies in shells that aren't named, such as most elements' outer s, or in no orbital, as between the atoms. Most metals' empty p shells aren't projected on, so their neighbours' counts and shares take in part of that weight.", "The d shell of La is wide enough to take in part of the neighbours' states, so its weight in the filled states and at the Fermi level can be too high.", "The f shell of La is empty in the free atom, so its count is mixed in from other states, and its weight in the filled states and at the Fermi level depends much on the projection.", "These states are calculated without spin–orbit coupling, which would split Pt 5d."], "structure": {"cell": {"a": 5.369, "c": 4.447}, "sites": [["La", "1a", 0, 0, 0], ["Pd", "2c", "1/3", "2/3", 0], ["Pt", "3g", 0.5, 0, 0.5]], "relaxed_in": "r²SCAN", "starting_structure": "a calculated one from the Open Quantum Materials Database"}, "values": {"filled_shells": {"La 5d": {"electrons_per_atom": 1.9, "centre_eV": -3.19, "lower_mark_eV": -5.5, "upper_mark_eV": -1.0}, "La 4f": {"electrons_per_atom": 0.2, "centre_eV": -2.28, "lower_mark_eV": -4.7, "upper_mark_eV": -0.6}, "Pd 4d": {"electrons_per_atom": 9.2, "centre_eV": -2.98, "lower_mark_eV": -5.1, "upper_mark_eV": -1.2}, "Pt 5d": {"electrons_per_atom": 9.0, "centre_eV": -3.26, "lower_mark_eV": -5.4, "upper_mark_eV": -1.0}}, "states_at_the_fermi_level_per_eV_per_atom": 0.74, "mean_states_per_eV_per_atom_in_ranges_from_the_fermi_level": {"−1.5 to 0 eV": 0.96, "−0.3 to 0 eV": 0.63, "0 to 0.3 eV": 0.71, "0 to 1.5 eV": 0.44}, "shares_at_the_fermi_level_percent": {"Pt 5d": 55, "Pd 4d": 28, "La 5d": 4, "La 4f": 1, "the rest": 12}, "states_at_the_fermi_level_per_eV_per_atom_of_its_element": {"La 5d": 0.2, "La 4f": 0.038, "Pd 4d": 0.62, "Pt 5d": 0.82}}, "ground_state": {"method": "r²SCAN", "program": "our DFT code", "energy_above_hull_meV_per_atom": 0, "magnetic_order": "none"}, "notes_on_the_results": {"notes": ["Within 1.5 eV of the Fermi level the density of states, per eV and atom and averaged over about 0.1 eV, is highest (2.06) at the lower end of that range. Within 1.5 eV of the Fermi level it is lowest (0.27) at +1.05 eV."]}, "run_times": {"this_property": ["Our DFT code, r²SCAN single point with density of states (6 atoms, 8×8×8 k-mesh, 2,940-point k-mesh for the density of states): 31 s on 4 vCPUs (AMD EPYC)."]}}